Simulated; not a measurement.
{"formula": "Ta2NbTe4Se2", "space_group": "P3m1", "property": "orbital make-up of the electronic states", "method": {"name": "r²SCAN+rVV10, with Löwdin's projections of the states", "program": "our DFT code", "known_error": "In our tests on 61 crystals, our DFT code and VASP agreed within 0.05 eV on a centre and 1 point on a share nine times in ten, but another choice of orbitals often changes a share by 10 to 60% of itself, and typically moves a centre by 0.1 eV, or by 0.3 for an early metal's d and 0.7 for a metal's p."}, "notes": ["Our DFT code projects the states on free atoms' orbitals, made orthogonal by Löwdin's method, and our own script averages over energy, so counts and shares are approximate.", "A shell's centre is the mean energy of the middle 80% of its filled states, over all its element's atoms, and its marks are the means around their 10% and 90% points. Its count includes its share of the bonds, so a formally empty shell has one too.", "Energies are from the Fermi level, and states are counted down to −17 eV. A shell may have gaps between its marks, so its centre is a mean and needn't be a level. Weight in a distant band can pull a mark far out, and the centre too.", "Densities of states are of both spins, and are converged to about 5%, except beside narrow peaks and in dips. Those at the Fermi level are averaged over about 0.1 eV, so beside a steep edge they take in its tail.", "The rest of the states lies in shells that aren't named, such as most elements' outer s, or in no orbital, as between the atoms. Most metals' empty p shells aren't projected on, so their neighbours' counts and shares take in part of that weight.", "These states are calculated without spin–orbit coupling, which would split Se 4p, Ta 5d and Te 5p.", "The remaining notes are on the crystal's structure and ground state.", "r²SCAN+rVV10 can give a metal moments that are too large, or that the real one lacks, and can choose the wrong order."], "caution": "The crystal's structure or ground state is in some doubt; see the notes after the results.", "structure": {"cell": {"a": 3.609, "c": 21.229}, "sites": [["Ta", "1a", 0, 0, 0], ["Ta", "1b", "1/3", "2/3", 0.3354], ["Nb", "1a", 0, 0, 0.6531], ["Te", "1a", 0, 0, 0.2483], ["Te", "1a", 0, 0, 0.4224], ["Te", "1b", "1/3", "2/3", 0.087], ["Te", "1b", "1/3", "2/3", 0.9129], ["Se", "1b", "1/3", "2/3", 0.5764], ["Se", "1b", "1/3", "2/3", 0.7297]], "relaxed_in": "r²SCAN+rVV10", "starting_structure": "a calculated one from the Alexandria database"}, "values": {"filled_shells": {"Ta 5d": {"electrons_per_atom": 4.1, "centre_eV": -2.37, "lower_mark_eV": null, "upper_mark_eV": -0.4}, "Nb 4d": {"electrons_per_atom": 4.0, "centre_eV": -2.92, "lower_mark_eV": null, "upper_mark_eV": -0.7}, "Te 5s": {"electrons_per_atom": 1.8, "centre_eV": -11.14, "lower_mark_eV": -12.3, "upper_mark_eV": -6.8}, "Te 5p": {"electrons_per_atom": 4.2, "centre_eV": -2.83, "lower_mark_eV": -5.1, "upper_mark_eV": -0.9}, "Se 4p": {"electrons_per_atom": 4.4, "centre_eV": -3.1, "lower_mark_eV": -4.9, "upper_mark_eV": -1.3}}, "states_at_the_fermi_level_per_eV_per_atom": 0.45, "mean_states_per_eV_per_atom_in_ranges_from_the_fermi_level": {"−1.5 to 0 eV": 0.72, "−0.3 to 0 eV": 0.41, "0 to 0.3 eV": 0.51, "0 to 1.5 eV": 0.25}, "shares_at_the_fermi_level_percent": {"Ta 5d": 37, "Nb 4d": 36, "Te 5p": 14, "Se 4p": 6, "Te 5s": 1, "the rest": 6}, "states_at_the_fermi_level_per_eV_per_atom_of_its_element": {"Ta 5d": 0.76, "Nb 4d": 1.47, "Te 5s": 0.006, "Te 5p": 0.14, "Se 4p": 0.13}}, "ground_state": {"method": "r²SCAN+rVV10", "program": "our DFT code", "energy_above_hull_meV_per_atom": 63, "magnetic_order": "antiferromagnetic", "kind_of_order_is_decided_in_this_method": false}, "notes_on_the_results": {"notes": ["Part of Ta 5d lies far down, among the s bands, which pull its lower mark down to −7.1 eV, so that isn't given as a value.", "Part of Nb 4d lies far down, among the s bands, which pull its lower mark down to −7.8 eV, so that isn't given as a value.", "Within 1.5 eV of the Fermi level the density of states, per eV and atom and averaged over about 0.1 eV, is highest (1.11) at −1.45 eV. Within 1.5 eV of the Fermi level it is lowest (0.061) at +1.20 eV.", "The remaining notes are on the crystal's structure and ground state.", "The magnetic order is undecided, since the lowest states are too close to rank with confidence."]}, "run_times": {"this_property": ["Our DFT code, r²SCAN+rVV10 single point with density of states (18 atoms, 363 k-points, 1,323-point k-mesh for the density of states, spin-polarised): 5.8 min on 16 vCPUs (Intel Xeon)."]}}